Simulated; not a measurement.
{"formula": "AgVO(AsO4)", "space_group": "C2/c", "property": "refractive index and optical absorption", "method": {"name": "r²SCAN+U by independent particles, moved to HSE06's gap, without excitons, local fields, phonons or spin–orbit coupling", "program": "dft", "known_error": "We have no test on magnets, and in our tests on 54 other crystals with direct gaps over 1.2 eV, it missed the refractive index measured below the gap by 3% on average."}, "notes": ["HSE06 can hold up moments and open a false gap in a compound that is really a metal, as many with one d electron or a mixed valence are.", "The onsets share the error of HSE06's gap. In our tests on seven magnetic oxides of Ti or V, HSE06's gap was 0.9 to 2.2 eV wider than the measured one.", "The remaining notes are on the crystal's structure and ground state.", "r²SCAN+U can choose the wrong magnetic order, or give one to a crystal that really has none.", "A U can give moments to a compound with one d electron that really has none, as it does the metal SrVO₃, and VO₂, whose ions really pair."], "caution": "Some of these results are doubtful; see the notes after them.", "structure": {"cell": {"a": 6.691, "b": 8.902, "c": 7.015, "beta": 113.73}, "sites": [["Ag", "4e", 0, 0.3289, 0.25], ["V", "4a", 0, 0, 0], ["As", "4e", 0, 0.6864, 0.25], ["O", "4e", 0, 0.0547, 0.25], ["O", "8f", 0.1081, 0.2047, 0.6161], ["O", "8f", 0.1913, 0.4282, 0.9176]], "relaxed_in": "r²SCAN+U (U = 1 eV on V)", "starting_structure": "a calculated one from the Alexandria database"}, "values": {"refractive_index_at_long_wavelengths": 2.29, "electronic_permittivity": 5.23, "refractive_index_at_589_nm": 2.45, "refractive_index_at_589_nm_by_polarisation": {"perpendicular to the bc plane": 2.19, "along b": 2.43, "along c": 2.78}, "birefringence_at_long_wavelengths": 0.543, "birefringence_at_589_nm": 0.595, "abbe_number": null, "onset_of_direct_absorption_at_1_per_μm_eV": 1.84, "onset_above_band_gap_eV": 0.02, "onset_of_direct_absorption_at_10_per_μm_eV": 1.9, "direct_absorption_at_589_nm_per_μm": 9.9, "efficiency_of_an_ideal_solar_cell_0.5_μm_thick_by_direct_absorption_percent": 25.7}, "ground_state": {"method": "r²SCAN+U", "program": "dft", "energy_above_hull_meV_per_atom": 14, "magnetic_order": "antiferromagnetic", "kind_of_order_is_decided_in_this_method": false}, "notes_on_the_results": {"notes": ["Every transition is moved up by 1.14 eV, which makes the least direct gap 1.84 eV, as in HSE06. That is also its band gap, to within 0.02 eV.", "The transition across r²SCAN+U's least direct gap is weak: its Kane energy 2|p|²/m is 0.06 eV, as a mean over polarisations. Several states lie at each end, and the Kane energy is summed over those at one end. The first transition at that point whose mean Kane energy is 1 eV or more lies 2.77 eV higher. But absorption is strong just above that gap, so the transition across the least direct gap doesn't describe the edge.", "Some polarisation reaches 1 per μm at 1.84 eV, and at 1.96 eV all of them do, a spread of 0.12 eV. The first polarisation lies at 4° from c and the last along b, 90° apart.", "Up to 9 eV, the mean ε₂, smoothed, has peaks of 2.5 at 2.0 eV, 2.0 at 3.1 eV, 3.6 at 5.1 eV and 3.9 at 7.0 eV.", "Light of 589 nm lies above the direct gap, so the index there is the real part of a complex one, which we haven't tested and which can change fast with the wavelength. The mean index doesn't rise from 656 nm to 486, where it is 3.03 and 2.28, so it has no Abbe number.", "Sunlight (AM1.5G) offers 19.0 mA/cm² above the band gap of 1.82 eV, of which a film 500 nm thick on a mirror, with no reflection at its front, absorbs 18.3. With only the radiative loss of a perfect absorber with that gap, a film's efficiency would be 25.7%. That is as uncertain as the absorption near the edge.", "The shift exceeds the gap that it corrects, so the strength of the absorption near the edge is uncertain. Where that absorption is strong, the index is uncertain too, even at long wavelengths. In a magnet one shift for all transitions is crude, and those within an ion's own shell, which colour many such crystals, are missing.", "The remaining notes are on the crystal's structure and ground state.", "The crystal lies 14 meV per atom above another structure of this formula, one built by analogy with a form of NaVAsO₅, in space group P2_1/c.", "The magnetic order is undecided, since the lowest states are too close to rank with confidence."]}, "run_times": {"this_property": ["HSE06 single point with band energies (32 atoms, 3×3×3 k-mesh, bands at 10 k-points, spin-polarised): 1.8 min on 16 vCPUs (AMD EPYC).", "r²SCAN+U single point with independent-particle optics, 2 runs (32 atoms, 120 k-points, spin-polarised): 65 s (1 k-point for the optics, 60 empty bands) and 52 min (107 empty bands) on 16 vCPUs (AMD EPYC).", "Together these used 15 vCPU-hours."]}}